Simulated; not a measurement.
{"formula": "Mg2Cd2Te3Se", "space_group": "C2", "property": "point defect", "of": {"defect": "Al on Mg's site"}, "method": {"name": "r²SCAN+rVV10 supercell at one k-point, searched from several starting structures in PBEsol, corrected for its size, and set against HSE06's band edges", "program": "VASP 6.6.1, with our DFT code for the band edges and the permittivity, and pydefect 0.10.1 for the correction"}, "notes": ["Charges from +1 to −1 were calculated, in a supercell of 48 atoms whose images lie 11.9 Å apart. There, at one mean-value k-point, away from Γ, VASP relaxed ten defect structures with PBEsol, and then, with r²SCAN+rVV10, the best at each charge that the defect held. A relaxation stops, often at its first step in the second functional, once it is predicted to gain under 4 meV more in the first or 8 meV in the second, and that gain is counted. One that runs out of steps may have up to 50 meV left. The size correction (after Kumagai and Oba) uses a static permittivity of 8.5 to 8.6 by axis.", "Only the nearest neighbours are listed, so longer bonds may be left out.", "The remaining notes are on the crystal's structure and ground state.", "The gap in r²SCAN+rVV10 is typically 20 to 30% too narrow, by our tests.", "With spin–orbit coupling a gap in r²SCAN+rVV10 is usually too narrow, so it needn't be nearer the real one than the gap without."], "caution": "Some of these results are doubtful; see the notes after them.", "values": {"host_band_gap_eV": 2.32, "stable_charges": [1, 0], "transition_levels": [{"charges": "+1/0", "above_valence_band_eV": 2.29, "below_conduction_band_eV": 0.03, "kind": "shallow donor"}], "formation_energy_with_fermi_level_at_valence_band_top_eV": {"+1": -1.3, "0": 0.99, "-1": 3.77}, "formation_energy_with_fermi_level_in_mid_gap_eV": -0.14, "growth_for_these_energies": {"favours_the_defect": "most", "chemical_potentials_from_elements_at_0_K_eV": {"Al": 0.0, "Mg": -1.11}, "in_equilibrium_with": ["the phases into which the crystal would decompose, in its place", "elemental Al", "solid CdTe from the Materials Project", "solid MgTe from the Materials Project", "solid CdAl₂Te₄ from the Materials Project"]}}, "structure": {"cell": {"a": 14.217, "b": 6.359, "c": 6.354, "beta": 116.51}, "sites": [["Mg", "4c", 0.1182, 0, 0.3837], ["Cd", "4c", 0.1219, 0.5252, 0.8632], ["Te", "2a", 0, 0.2572, 0], ["Te", "4c", 0.2498, 0.2652, 0.7406], ["Se", "2b", 0, 0.77, 0.5]], "relaxed_in": "r²SCAN+rVV10", "starting_structure": "a calculated one from the Open Quantum Materials Database"}, "ground_state": {"method": "r²SCAN+rVV10", "program": "our DFT code", "energy_above_hull_meV_per_atom": 42, "magnetic_order": "none"}, "notes_on_the_results": {"notes": ["Aligned by the mean electrostatic potential, HSE06's valence-band top lies 0.26 eV below r²SCAN+rVV10's, and its conduction-band bottom 0.12 eV above r²SCAN+rVV10's, whose gap is 1.95 eV with the supercell's settings. These values leave out spin–orbit coupling, which narrows the ground state's gap by 0.20 eV. Unless it is said below, a deep level stays put while those edges move, so its depth changes by that edge's shift.", "The level (+1/0) is shallow: no deeper state of its electron was found by a search that began in PBEsol, and a hydrogen-like model with a calculated band mass of 0.17 free-electron masses binds it by roughly 0.032 eV. No negative state was found to be stable in the gap (though the crossing (+1/−1) lies only 0.21 eV inside the conduction band).", "At a charge of +1, it has 1 Se at 2.43 Å and 3 Te at 2.64 Å, where Mg had 1 Se at 2.57 Å and 3 Te at 2.78 Å.", "At a charge of −1 it or the atoms near it can rearrange, but the best such structure that was found misses being stable by 0.45 eV where it comes nearest: it has 1 Se at 2.60 Å, 2 Te at 2.79 Å and 1 Mg at 2.94 Å, where Mg had 1 Se at 2.57 Å and 3 Te at 2.78 Å (of which 1 Te is now 4.14 Å away), and lies 1.7 Å off the site.", "These energies put the crystal 42 meV per atom above its competing phases of other formulas, so it is taken as level with them, which narrows the chemical potentials' range or fixes them.", "At a charge of −1 the extra electrons spread widely from each of the search's usual starting structures that settled in PBEsol, whose conduction band lies too low. So three distorted starting structures were relaxed again at a k-point where that band lies 0.52 eV higher. The lowest structure that kept those electrons localised was relaxed in r²SCAN+rVV10 at the usual k-point, and kept them there too.", "With the Fermi level less than 1.30 eV above the valence-band top its energy is below zero, so it would form until it had pushed the Fermi level back."], "on_the_method": {"known_error": "Twenty donors' levels were 0.15 eV from measured ones on average, but the seven deeper than 0.1 eV were 0.4 off and the worst 1.4; formation energies were 0.5 eV off for Schottky and Frenkel pairs, nearly all in halides, and a like calculation of neutral oxygen vacancies was 0.8 eV off."}}, "run_times": {"this_property": ["Our DFT code, r²SCAN single point, 2 runs (8 atoms): 16 s (32 k-points) and 25 s (147 k-points) on 4 vCPUs (Intel Xeon).", "Our DFT code, r²SCAN single point with band energies, 2 runs (8 atoms, 32 k-points): 8 s (bands at 5 k-points) and 28 s (bands at 85 k-points) on 4 vCPUs (Intel Xeon 6975P-C).", "Our DFT code, HSE06 single point (8 atoms, 32 k-points): 58 s on 16 vCPUs (AMD EPYC).", "Our DFT code, r²SCAN single point with band energies (8 atoms, 75 k-points, bands at 4 k-points): 17 s on 4 vCPUs (AMD EPYC).", "Our DFT code, r²SCAN DFPT Γ-point phonons, permittivity and Born charges with their ground state (8 atoms, 60 k-points, 6×6×6 k-mesh for the density and further k-points of its own for the field's response): 1.8 min on 16 vCPUs (AMD EPYC).", "pydefect, finite-size charge corrections, 11 runs: 2 to 3 s each on 4 vCPUs (AMD EPYC), summing to 32 s.", "Its runs, timed or not, include those on the perfect crystal, and any on an element, but not those behind its hull of competing phases."]}}